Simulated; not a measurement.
{"formula": "Cs3La2CeSe6", "space_group": "C2/m", "property": "orbital make-up of the electronic states", "method": {"name": "r²SCAN+rVV10, with Löwdin's projections of the states", "program": "our DFT code", "known_error": "In our tests on 61 crystals, our DFT code and VASP agreed within 0.05 eV on a centre and 1 point on a share nine times in ten, but another choice of orbitals often changes a share by 10 to 60% of itself, and typically moves a centre by 0.1 eV, or by 0.3 for an early metal's d and 0.7 for a metal's p."}, "notes": ["Our DFT code projects the states on free atoms' orbitals, made orthogonal by Löwdin's method, and our own script averages over energy, so counts and shares are approximate.", "A shell's centre is the mean energy of the middle 80% of its filled states, over all its element's atoms, and its marks are the means around their 10% and 90% points. Its count includes its share of the bonds, so a formally empty shell has one too.", "Energies are from the valence-band top, and states are counted down to −12 eV, or −17 for Cs 5p, La 5d, Ce 5d and Se 4p. A shell may have gaps between its marks, so its centre is a mean and needn't be a level. Weight in a distant band can pull a mark far out, and the centre too.", "The shares of the highest filled and the lowest empty state are means over any states that are degenerate with them. Those within 0.3 eV can differ, since a flatter band nearby can outweigh that state.", "The rest of the states lies in shells that aren't named, such as most elements' outer s, or in no orbital, as between the atoms. Most metals' empty p shells aren't projected on, so their neighbours' counts and shares take in part of that weight.", "The empty d shell of Cs isn't projected on, so the other atoms' shares take in part of that weight.", "The d shells of La and Ce are wide enough to take in part of the neighbours' states, so their weight in the filled states can be too high.", "The f shell of La is empty in the free atom, so its count is mixed in from other states, and its weight in the filled states depends much on the projection.", "These states are calculated without spin–orbit coupling, which would split Ce 4f, Cs 5p and Se 4p.", "The remaining notes are on the crystal's structure and ground state.", "r²SCAN leaves the 4f electron of trivalent Ce at the Fermi level, which can make an insulator a metal. A partly filled 4f shell has several states in r²SCAN, and a calculation can end in one that is up to 0.1 eV per atom above the lowest.", "r²SCAN+rVV10 can choose the wrong magnetic order, or give one to a crystal that really has none."], "caution": "The crystal's structure or ground state is in some doubt; see the notes after the results.", "structure": {"cell": {"a": 7.688, "b": 13.317, "c": 8.702, "beta": 107.13}, "sites": [["Cs", "2a", 0, 0, 0], ["Cs", "4g", 0, 0.3328, 0], ["La", "4h", 0, 0.1666, 0.5], ["Ce", "2d", 0, 0.5, 0.5], ["Se", "4i", 0.2336, 0, 0.6928], ["Se", "8j", 0.2295, 0.3346, 0.6926]], "relaxed_in": "r²SCAN+rVV10", "starting_structure": "a calculated one from the Alexandria database"}, "values": {"filled_shells": {"Cs 5p": {"electrons_per_atom": 6.0, "centre_eV": -9.35, "lower_mark_eV": -9.7, "upper_mark_eV": -9.2}, "La 5d": {"electrons_per_atom": 1.7, "centre_eV": null, "lower_mark_eV": null, "upper_mark_eV": -2.3}, "La 4f": {"electrons_per_atom": 0.2, "centre_eV": -2.02, "lower_mark_eV": -2.8, "upper_mark_eV": -1.7}, "Ce 5d": {"electrons_per_atom": 1.7, "centre_eV": null, "lower_mark_eV": null, "upper_mark_eV": -2.3}, "Ce 4f": {"electrons_per_atom": 1.2, "centre_eV": -0.22, "lower_mark_eV": -2.0, "upper_mark_eV": 0.0}, "Se 4p": {"electrons_per_atom": 4.8, "centre_eV": -2.51, "lower_mark_eV": -3.3, "upper_mark_eV": -1.8}}, "shares_within_0.3_eV_of_the_valence_band_top_percent": {"Ce 4f": 99}, "shares_within_0.3_eV_of_the_conduction_band_bottom_percent": {"Ce 4f": 77, "La 5d": 10, "Ce 5d": 3, "Se 4p": 3, "La 4f": 1, "the rest": 6}, "shares_of_the_highest_filled_state_percent": {"Ce 4f": 100}, "shares_of_the_lowest_empty_state_percent": {"La 5d": 45, "Ce 5d": 22, "Se 4p": 5, "the rest": 29}, "other_spins_edge_below_the_valence_band_top_eV": 1.52, "other_spins_edge_above_the_conduction_band_bottom_eV": 0.04, "top_and_bottom_have_opposite_spins": false}, "ground_state": {"method": "r²SCAN+rVV10", "program": "our DFT code", "energy_above_hull_meV_per_atom": 0, "magnetic_order": "ferromagnetic", "kind_of_order_is_decided_in_this_method": false}, "notes_on_the_results": {"notes": ["Part of La 5d lies far down, among the s bands, which pull its lower mark down to −11.3 eV, and can pull its centre too, which comes out at −3.54 eV, so neither is given as a value.", "Part of Ce 5d lies far down, among the s bands, which pull its lower mark down to −11.3 eV, and can pull its centre too, which comes out at −3.54 eV, so neither is given as a value.", "The highest energy at which Cs 5p holds most of the states is −9.10 eV, and the next band begins 5.25 eV above that.", "The remaining notes are on the crystal's structure and ground state.", "The magnetic order is undecided, since the lowest states are too close to rank with confidence. The spins lie 7.7 Å or more apart and hardly couple, so they would be paramagnetic at all but the lowest temperatures.", "Beside the open 4f shell of trivalent Ce, the gap in r²SCAN+rVV10 usually opens at the 4f levels, and one of this size was typically a third of HSE06's in our tests."]}, "run_times": {"this_property": ["Our DFT code, r²SCAN+rVV10 single point with density of states (12 atoms, 100 k-points, 567-point k-mesh for the density of states, spin-polarised): 3.6 min on 16 vCPUs (Intel Xeon)."]}}